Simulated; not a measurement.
{"step": "Ni(CH2CHCH2)(Cp)* → Ni(cyclo[CCHCHCHCH])(CH2CHCH2)* + H*", "covered_by": "CH3*, 4 in the cell, or 3.5 a nm²", "abbreviations": {"Cp": "cyclopentadienyl, C5H5"}, "face": "NiSi(111)", "about": "Part of a network of reactions for the thermal atomic layer deposition of NiSi on itself. The slab was cut from the crystal at rev-vdW-DF2's lattice (a = 5.156, b = 3.364, c = 5.600 Å), and is 8.2 Å thick, with its lowest 57% of atoms held and Ni and Si outermost. In rev-vdW-DF2 it had the lowest surface energy, by only 1 to 3%, of 39 endings of 9 low-index faces that aren't polar, each in its smallest cell, at chemical potentials midway between those of the film's equilibria with its two neighbouring solids. In rev-vdW-DF2's tests of this slab with Cl, CO and an adatom, a finer k-mesh than the energies' moved an energy of adsorption by up to 0.01 eV (0.8%), a wider cell (where the site was the same) by 0.009 eV (0.7%), and more held layers by 0.03 eV (2.3%), where the percentages are of those energies' mean size.", "method": "Plane-wave PAW DFT in our DFT code. rev-vdW-DF2 made the structures and vibrations, from starts that learned potentials proposed, and r²SCAN+rVV10, optB88-vdW and RPBE are single points on those structures. optB88-vdW is close kin to rev-vdW-DF2, so their agreement shows little. RPBE has no dispersion, so it binds large fragments too weakly, to the slab and to each other. A star marks what is adsorbed. Energies are electronic, with no zero-point energy unless they say so. PET-MAD ran with D3 dispersion. The slab is Ni42Si48, with its lowest 51 atoms held, in a cell of 1.16 nm² by 27.5 Å, with a dipole correction. Its k-mesh is 2×2 shifted for structures and 3×3 shifted for energies, which are extrapolated from a Gaussian smearing of 0.2 eV. Each energy had a search for lower electronic states. rev-vdW-DF2's also tested for a magnet, and the other methods have spin only where it found one. In a bond or a structure the slab's atoms are marked (s) and the layer's (l), and z is from the slab's highest atom under the layer alone. Atoms count as bonded within 1.22 times the sum of their covalent radii plus 0.1 Å, and hollows of different stacking aren't told apart. Wavenumbers are with the slab held still, so by the reduced mass the stretch of a bond to one of its atoms is too low, by up to about half where that atom is much the lighter. The layer is held still too, so the stretch of a heavy atom's bond to one of its light atoms can be several times too low. The layer's copies are spectators, and whatever the equation names is added to them. Every structure has that same count, which stay whole on the slab but are arranged anew, and its energy is taken against the layer alone, as its own search arranged it, which needn't be the lowest way. What is added can squeeze the spectators into the rest of a small cell, which can cost more than on a wide face at this coverage. Only a metal atom that is added, bare or in a complex, may bond to spectators, and not if one of its ligands is their like. Any other bond to one counts as another species, and so as another step. Whether such a layer would form, or last at a process's temperature, isn't tested here. Each reactant and product is at its lowest found, in a cell of its own with the whole layer. But Ni(CH2CHCH2)(Cp)* was sought by landing the free molecule, so a lower form may lie behind a barrier. A path may pass through such a form, and the values still count from the given one.", "the_layer_alone_in_rev-vdW-DF2": {"copies_by_their_bonds": {"C to 1 Si": 4}}, "search": "The learned potential PET-MAD began 18 scans and 40 guesses with the bonds half made, tried tops in 64 further arrangements of the spectators, and refined the lowest. Another search began from a low pose of Ni(CH2CHCH2)(Cp)* that DFT had relaxed, and DFT also tried pulling that apart. DFT tried only the lowest few paths, and a lower one may exist. Moves between sites, of the spectators too, are taken to be faster than the step.", "known_errors": ["Against 15 barriers of small molecules on Ru, Rh, Ir and NiAl, derived from measurements (three are those of functionals that match molecular beams, one of them RPBE), the mean absolute error was 0.41 eV (46% of the mean size) in rev-vdW-DF2, 0.50 (55%) in r²SCAN+rVV10, 0.35 (39%) in optB88-vdW and 0.16 (18%) in RPBE. On average rev-vdW-DF2 put the 7 from the gas 0.56 eV (77%) too low, the 5 splittings on the surface 0.29 eV (31%) too low and the 3 recombinations 0.28 eV (22%) too high. In rev-vdW-DF2, 29 differences between them of over 0.2 eV (0.87 on average) were 58% off, and 86% had the right sign. So rev-vdW-DF2 missed our pass mark (0.2 eV and 25%, with differences under 50% off and 85% right in sign). RPBE met it. Trends between faces are barely tested. No measured case had a halogen, a precursor or a large ligand, or was on Mo or a silicide.", "In all 26 whole reactions that were checked against tabulated enthalpies (of metal halides, carbonyls and RuO₄), all four methods put the way from the gaseous precursor to the film too far uphill, by a mean 1.6 to 1.9 eV a molecule (47% to 57% of the mean size). Their spread doesn't show this error, and how it's shared among the steps is unknown.", "That check is of clean faces. Among spectators only two values were checked, water's binding among O on Ru and CO's barrier to burning among O on Rh (with 0.44 of a layer, against the measured 0.5), and the mean absolute error was 0.18 eV (20% of the mean size) in rev-vdW-DF2, 0.33 (37%) in r²SCAN+rVV10, 0.18 (21%) in optB88-vdW and 0.27 (30%) in RPBE. These are too few for a pass.", "A lower arrangement may exist. A fragment that is no step's reactant has seldom had such a start.", "Of 161 random states and tops on covered faces, a search twice as long from another seed found one lower by over 0.1 eV for 29 (18%), by 1.12 eV at most, and only a higher one for 25. It found one for 1 of the 2 that had none.", "In 14 random cases with no spin in the narrower cells, VASP's r²SCAN+rVV10 gave the saddles' heights over their two ends within 0.008 eV of this program's on average (1.0% of their mean size), and 0.04 eV at worst."], "outcome": "The top is a saddle that was converged on DFT's forces, with a negative curvature along its mode. DFT relaxations from its two sides gave the structures before and after it. Those could stop at 0.05 eV/Å, so either may be a shelf and no true minimum.", "top_above_the_reactants_eV": {"covered": {"rev-vdW-DF2": 1.17, "r²SCAN+rVV10": 1.27, "optB88-vdW": 1.27, "RPBE": 1.46, "range": "0.29 eV, 22% of their mean size (0.10 eV without RPBE)"}, "clean": {"r²SCAN+rVV10": 1.18, "optB88-vdW": 1.17, "RPBE": 1.25}}, "top_above_the_free_molecule_eV": {"covered": {"rev-vdW-DF2": 0.02, "r²SCAN+rVV10": -0.05, "optB88-vdW": -0.06, "RPBE": 2.05, "range": "2.11 eV, 387% of their mean size (0.08 eV without RPBE)", "signs": "differ, but only by RPBE's"}, "clean": {"r²SCAN+rVV10": -0.97, "optB88-vdW": -0.87, "RPBE": 0.68}}, "rise_of_the_top_from_the_clean_face_eV": {"r²SCAN+rVV10": 0.92, "optB88-vdW": 0.81, "RPBE": 1.37, "signs": "agree"}, "entrance": "PET-MAD pressed the molecule through the layer onto the slab and lifted it off in several ways, and DFT relaxed only the highest point of the lowest one or two, with the height of its centre held and springs that keep its bonds from stretching far, which can raise it. A point whose layer then moved by over 0.8 Å is passed over, so the easiest way in may be lower. It lay 3.8 Å from the slab, and at -0.32 eV against the free molecule in rev-vdW-DF2. So no clear barrier over the gas was seen, but the potential may hide one further in. The layer moved by up to 0.5 Å in that relaxation, so a point further in may lie higher.", "rates": {"about": "By transition-state theory, at kT/h over the highest in free energy of the top and the two sides, with no tunnelling, diffusion or count of equivalent paths. Where two fragments meet, a constant is per site, and is to be multiplied by both coverages. The adsorbate's atoms vibrate harmonically on a rigid slab, with imaginary modes and those under 50 cm⁻¹ raised to that, which understates the entropy of what is loosely bound. They leave out the layer's own vibrations and the entropy of its arrangements. The products apart have no energy here, so no rise to them is counted.", "°C": [200, 300, 400], "forward": {"rev-vdW-DF2_zero_point_change_to_the_top_eV": -0.2, "rev-vdW-DF2_prefactor_over_the_top_at_300_°C_per_s": "4.8e+12", "log10_rate_constant_per_s": {"rev-vdW-DF2": [2.2, 4.1, 5.5], "r²SCAN+rVV10": [1.2, 3.3, 4.8], "optB88-vdW": [1.2, 3.3, 4.7], "RPBE": [-0.9, 1.6, 3.3], "range": [3.1, 2.5, 2.2], "range_without_RPBE": [1.0, 0.8, 0.8]}}, "from_the_gas": {"about": "Of an ideal gas that is trapped at every collision, and then either leaves or takes this step, on 15 sites a nm². It assumes a free way to where the path begins, which may be a ready hole in the layer, so the real chance may be orders of magnitude lower.", "collisions_per_site_and_s_at_10_Pa": [6300.0, 5700.0, 5300.0], "log10_chance_per_collision_if_the_way_in_is_free": {"rev-vdW-DF2": [-5.1, -5.2, -5.2], "r²SCAN+rVV10": [-4.4, -4.5, -4.6], "optB88-vdW": [-4.2, -4.5, -4.6], "RPBE": [-26.7, -23.0, -20.3], "range": [22.5, 18.5, 15.7], "range_without_RPBE": [0.9, 0.7, 0.6]}}}, "in_rev-vdW-DF2": {"apart": {"Ni(CH2CHCH2)(Cp)*": "Ni to 1 Si; C to 1 Si"}, "along_the_path": {"before": {"eV_against_the_top_on_the_structures_mesh": -0.46, "parting_C12–H13_Å": 1.11, "bonded": "Ni to 2 Ni and 1 Si; C to 1 Si (×2)"}, "top": {"eV_against_the_top_on_the_structures_mesh": 0.0, "parting_C12–H13_Å": 1.58, "bonded": "Ni to 2 Ni and 1 Si; C to 1 Si (×2); C to 1 Ni; H to 1 Ni"}, "after": {"eV_against_the_top_on_the_structures_mesh": -0.54, "parting_C12–H13_Å": 2.6, "bonded": "Ni to 2 Ni and 1 Si; C to 1 Si (×2); C to 1 Ni; H to 1 Ni and 1 Si"}}, "at_the_top": {"bonds_to_the_slab_Å": {"Ni1–Si(s)": [2.27], "Ni1–Ni(s)": [2.39, 2.57], "C2–Si(s)": [1.92], "C12–Ni(s)": [2.13], "H13–Ni(s)": [1.53], "C14–Si(s)": [1.99]}, "own_bonds_Å": {"Ni1–C5": 2.07, "C2–C5": 1.51, "Ni1–C7": 2.01, "C5–C7": 1.4, "Ni1–C12": 2.0, "C10–C12": 1.41, "C12–C14": 1.52, "C14–C16": 1.47, "C10–C18": 1.43, "C16–C18": 1.38}, "bader_charge_e": -1.39, "bader_charges_e": {"Ni1": 0.2, "C2": -0.62, "C5": -0.11, "C7": -0.14, "C10": -0.05, "C12": -0.27, "C14": -0.54, "C16": -0.04, "C18": -0.03}, "work_function_eV": {"the_layer_alone": 4.3, "with_it": 3.97}, "wavenumbers_cm-1": "773i 79 88 104 132 152 174 190 195 239 254 283 296 334 380 416 554 558 585 643 676 692 730 798 812 819 862 868 874 902 911 941 996 1005 1047 1088 1105 1155 1156 1203 1230 1310 1365 1366 1388 1472 1477 1689 2882 2934 3007 3021 3024 3093 3101 3112 3149", "to_the_nearest_spectators_Å": ["H9–H(l) 2.06", "H11–H(l) 2.11", "H17–H(l) 2.25"], "structure_Å": "Ni1 0.00 0.00 1.46; C2 -1.47 -2.70 1.89; H3 -1.36 -3.70 2.34; H4 -2.47 -2.33 2.16; C5 -0.39 -1.79 2.42; H6 0.61 -2.25 2.43; C7 -0.59 -0.69 3.26; H8 0.20 -0.36 3.94; H9 -1.60 -0.37 3.54; C10 1.57 2.00 2.91; H11 2.38 1.31 3.14; C12 0.66 1.86 1.83; H13 1.89 1.90 0.84; C14 -0.16 3.13 1.83; H15 -1.25 2.97 1.74; C16 0.26 3.87 3.03; H17 -0.21 4.78 3.39; C18 1.28 3.19 3.64; H19 1.80 3.50 4.55; Ni(s) 0.23 -1.35 -0.72; Si(s) -1.30 0.54 -0.31; Ni(s) 0.91 1.42 -0.23; Si(s) -1.34 -2.86 -0.02; Si(s) 0.23 3.70 -0.04; H(l) -2.90 -0.14 1.95; H(l) 3.95 0.63 1.89; H(l) -1.03 6.24 1.89"}}, "notes": ["The two faces' tops are bound in unlike ways, so their difference includes a change of path.", "In RPBE the reactant lies above the free molecule at this structure, so barriers and rates from that state mean little there."], "run_times": ["a search for a fragment's layers with the learned potential PET-MAD (154 atoms): 2,962 s on 16 vCPUs (AMD EPYC).", "anneals by molecular dynamics, and relaxations with a learned potential, and not DFT (106 atoms): 104 s on one shared H100.", "relaxations with a learned potential, and not DFT (106 atoms): 1 s on one shared H100.", "rev-vdW-DF2 relaxation of a slab in our DFT code, 5 runs (106 atoms): 135 to 234 s each on 16 vCPUs (AMD EPYC, Intel Xeon).", "rev-vdW-DF2 single point on a slab in our DFT code, with a search for lower electronic states, 4 runs (106 to 125 atoms): 98 to 1,226 s each on 16 vCPUs (AMD EPYC, Intel Xeon).", "a search for a fragment's poses with the learned potential PET-MAD (109 atoms): 1,691 s on 16 vCPUs (AMD EPYC).", "a search for a step's saddles with the learned potential PET-MAD, 3 runs (109 to 125 atoms): 4,480 to 6,131 s each on 16 vCPUs (AMD EPYC, Intel Xeon).", "a search for a fragment's poses among spectators with the learned potential PET-MAD (125 atoms): 2,124 s on 16 vCPUs (Intel Xeon).", "rev-vdW-DF2 search for a saddle and its ends in our DFT code, with the learned potential PET-MAD choosing the steps, 3 runs (125 atoms): 919 to 1,785 s each on 16 vCPUs (Intel Xeon).", "r²SCAN+rVV10 single point on a slab in our DFT code, with a search for lower electronic states, 2 runs (106 to 125 atoms): 194 to 238 s each on 16 vCPUs (AMD EPYC, Intel Xeon).", "optB88-vdW single point on a slab in our DFT code, with a search for lower electronic states, 2 runs (106 to 125 atoms): 81 to 128 s each on 16 vCPUs (AMD EPYC, Intel Xeon).", "RPBE single point on a slab in our DFT code, with a search for lower electronic states, 2 runs (106 to 125 atoms): 47 to 79 s each on 16 vCPUs (AMD EPYC, Intel Xeon).", "rev-vdW-DF2 force constants of an adsorbate by finite differences in our DFT code, 4 runs (125 atoms): 504 to 1,517 s each on 16 vCPUs (AMD EPYC, Intel Xeon)."]}